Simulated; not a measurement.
{"material": "amorphous SiO₂/largely crystalline HfO₂ with an oxide layer of 75% Zr and 25% Al", "family": "dipole layers between amorphous silica and largely crystalline hafnia", "design": {"dopant": "Zr", "codopant": "Al", "share": 25}, "added_cations_1e14_per_cm2": {"Al": 1.81, "Zr": 5.44}, "method": "Learned potentials made this structure. NEP89 quenched the two films, and PET-MAD relaxed them, and then, with every mass set to 25 u, melted the middle of the stack at 5000 K, held it at 3200 K for 4.5 ps, cooled it to 1400 K in 9 ps and then to 100 K, and relaxed it. r²SCAN at 500 eV (PAW, Γ point, dipole correction) then relaxed it for up to 12 steps, towards 0.12 eV/Å. Atoms tagged 0 stayed where the potentials put them, and those tagged 2 moved as one body. The undoped stacks' and crystalline oxides' values were calculated beforehand in the DFT code, with the same PAW files. A threshold shift is the vacuum step of a blank, which is the same stack with a layer of HfO₂, less this stack's.", "check_against_measurements": "This method missed its check: for six elements, differences between mean shifts were 0.32 V off, where 0.25 was allowed and predicting no change gives 0.44. That supports a large change's direction, and not its size. The other quantities are unchecked. Measured with Al alone, in other stacks: +40 mV for each 10¹⁴/cm² (Suarez-Segovia et al., IEEE Electron Device Letters), and +0.12 V for 0.56 nm of its oxide (Zheng et al., IEEE Transactions on Electron Devices, 2022). No measured shift was compared for Zr.", "limits": "There is no silicon channel, gate metal or fixed charge, and the layer was put at the interface by hand. The potentials have no explicit long-range electrostatics. PET-MAD's energies favour large dipoles more than r²SCAN's do, so it probably exaggerates differences between layers. The slab's free faces can set its gap. The melt's height is fixed by an assumed volume for each oxide, which the added thickness mostly repeats.", "note": "This is one small glass. Its step scatters from glass to glass by 0.6 to 1.2 V, depending on the layer, so only the mean of many is a prediction. A state's shares are as the DFT code divides it among the atoms, and another division would give other shares.", "zero_of_the_shifts": "The blank only adds HfO₂ to HfO₂, which should shift nothing, yet its vacuum step lies 0.26 ± 0.05 V from that of the stack with no layer, for an unknown cause. So the zero of these shifts is unsure by about that much, and those from the blank were mostly more negative than the measured ones. This layer's mean shift is negative from the blank and positive from the stack with no layer, so the calculation doesn't show which way it moves a threshold.", "threshold_shift_of_all_cells_V": {"mean": -0.049, "standard_error": 0.066, "cells": 128, "mean_from_the_stack_with_no_layer": 0.216}, "r2SCAN": {"vacuum_step_hafnia_less_silica_eV": -1.448, "slab_gap_eV": 4.498, "highest_filled_state_shares": {"O": 0.96, "Si": 0.0, "Hf": 0.04, "Zr": 0.0, "Al": 0.0}, "lowest_empty_state_shares": {"O": 0.39, "Si": 0.0, "Hf": 0.41, "Zr": 0.19, "Al": 0.0}, "threshold_shift_V": 0.033, "largest_force_left_eV_per_angstrom": 0.104, "dopants": {"Al": {"effective_coordination_number": 3.98, "oxygen_bond_angstrom": 1.76, "share_of_its_oxygens_on_Si": 0.25, "share_of_its_oxygens_on_Hf": 0.38}, "Zr": {"effective_coordination_number": 4.72, "oxygen_bond_angstrom": 2.046, "share_of_its_oxygens_on_Si": 0.2, "share_of_its_oxygens_on_Hf": 0.68}}, "Si_O_Si_bridges": 44, "oxygens_on_one_Si": 8, "O_O_bonds": 0}, "structure_from_the_learned_potentials": {"cell_angstrom": [10.5, 10.5, 29.0], "elements": "O O O O O Si Si O Si Si Si O Si Si O O O Si O Si Si O O Si Si Si O O O O O Si O O O O O O O O Si O O O Si O O O O O O O O Si O O O Si Si O Si Si Si O Si O Si O O O O O Hf O O O Hf O Hf O O O O O O O Hf O O O Hf Hf O O O O Hf O O O O O O Hf Hf O Hf O Hf O O Hf O O Hf Hf O O Hf O Hf O Hf O Hf O Hf O O Hf O Hf O O Hf O O O O O O O Hf Hf Zr Al O O O O O Zr O Zr O O O O O O Al Zr Zr O O O Zr", "tags": "10101100000011110010110100110001001100111010000101011100101101001011011021122222121211221221222121211111111222211122211221121112221212122121121111111111111111111111111", "positions_angstrom": [[9.74, 7.766, 10.91], [6.463, 9.793, 5.261], [8.286, 6.104, 12.273], [7.145, 3.904, 5.642], [7.166, 3.793, 11.5], [9.417, 0.794, 9.06], [5.062, 9.721, 6.099], [4.737, 3.018, 6.185], [2.286, 0.317, 6.178], [1.471, 7.931, 7.448], [6.609, 5.971, 8.534], [3.157, 4.156, 7.915], [1.877, 5.36, 11.957], [9.711, 6.899, 12.298], [1.196, 8.098, 9.038], [1.685, 9.624, 16.362], [5.326, 6.929, 8.159], [5.747, 4.28, 6.376], [4.519, 7.413, 14.475], [3.699, 2.698, 7.375], [0.394, 8.727, 10.297], [4.705, 2.901, 11.311], [3.79, 0.089, 5.542], [5.778, 3.672, 12.303], [8.681, 3.822, 6.21], [6.807, 9.943, 8.528], [10.177, 10.114, 9.856], [4.0, 8.572, 11.551], [4.597, 8.189, 5.989], [6.177, 4.528, 7.927], [0.676, 4.201, 8.554], [4.063, 1.98, 10.13], [8.748, 3.639, 7.83], [8.982, 10.395, 5.322], [2.158, 3.922, 12.632], [6.816, 5.966, 10.108], [1.889, 9.407, 6.89], [8.011, 6.479, 7.813], [9.799, 2.21, 9.754], [7.783, 0.646, 9.067], [2.151, 4.075, 9.235], [4.516, 2.015, 8.594], [6.118, 2.782, 13.608], [9.978, 0.842, 7.538], [9.97, 1.032, 5.922], [5.452, 10.163, 7.638], [8.366, 7.775, 5.499], [2.518, 2.616, 10.028], [2.732, 6.909, 7.195], [2.654, 6.648, 12.554], [0.962, 0.732, 5.314], [2.437, 8.938, 13.912], [4.213, 1.039, 13.646], [2.651, 8.279, 12.417], [9.45, 2.54, 5.563], [2.49, 1.681, 7.052], [9.974, 7.738, 18.271], [7.912, 9.303, 5.84], [5.154, 9.645, 11.165], [6.146, 9.314, 9.894], [9.066, 6.73, 6.554], [7.872, 5.159, 11.035], [4.341, 6.862, 6.85], [4.889, 5.607, 5.945], [5.43, 1.646, 14.514], [9.337, 5.275, 5.872], [9.725, 3.69, 9.098], [4.227, 0.486, 10.734], [0.046, 7.358, 6.884], [2.28, 5.22, 10.361], [9.168, 4.743, 10.167], [7.828, 9.237, 7.474], [9.565, 9.46, 22.199], [8.82, 5.97, 20.065], [7.377, 8.032, 15.123], [0.178, 0.71, 21.92], [6.896, 7.709, 23.29], [5.745, 2.459, 23.729], [4.306, 2.458, 22.21], [2.937, 9.451, 23.672], [9.406, 9.566, 20.0], [0.493, 5.96, 23.735], [1.093, 0.779, 12.896], [5.746, 5.963, 23.729], [6.642, 4.586, 18.294], [4.436, 0.746, 18.247], [6.897, 4.21, 23.295], [2.936, 5.954, 23.683], [4.8, 2.275, 15.89], [0.178, 4.208, 21.923], [9.562, 2.46, 22.202], [2.844, 7.594, 19.588], [2.9, 0.708, 21.724], [5.425, 4.208, 21.914], [2.937, 2.45, 23.688], [4.053, 5.936, 20.122], [9.564, 5.96, 22.198], [1.314, 3.954, 17.207], [0.493, 2.457, 23.739], [6.061, 5.422, 15.495], [6.841, 2.319, 19.561], [7.378, 2.597, 16.676], [1.465, 0.965, 18.106], [5.721, 2.48, 17.851], [0.318, 5.919, 17.517], [3.399, 4.824, 15.018], [0.288, 9.642, 17.933], [5.427, 7.706, 21.904], [4.308, 5.956, 22.209], [2.903, 7.696, 21.724], [8.184, 2.463, 23.667], [8.289, 7.863, 19.549], [6.886, 0.274, 17.724], [2.084, 1.939, 14.966], [1.645, 7.705, 23.309], [1.644, 4.205, 23.315], [8.153, 4.21, 21.71], [1.637, 5.946, 19.155], [8.182, 0.906, 16.185], [8.153, 0.714, 21.71], [6.894, 0.71, 23.293], [6.916, 7.552, 18.029], [2.917, 0.758, 19.558], [8.184, 9.46, 23.66], [2.962, 3.387, 16.131], [1.542, 2.817, 19.781], [7.959, 0.599, 19.573], [2.901, 4.197, 21.731], [0.494, 9.457, 23.736], [4.31, 9.456, 22.201], [9.844, 7.781, 13.634], [1.646, 0.706, 23.311], [4.108, 9.425, 20.023], [0.181, 7.71, 21.915], [8.083, 4.088, 19.599], [5.745, 9.46, 23.723], [8.185, 5.963, 23.662], [4.039, 2.472, 20.135], [8.155, 7.707, 21.708], [6.837, 9.394, 19.794], [3.847, 7.888, 17.889], [5.423, 0.71, 21.908], [2.994, 4.241, 19.591], [5.371, 9.363, 18.237], [7.249, 5.909, 16.836], [9.128, 7.882, 15.214], [1.45, 8.872, 11.502], [9.635, 9.448, 15.946], [6.608, 0.532, 14.86], [5.181, 5.072, 12.751], [4.833, 9.373, 16.143], [0.196, 2.562, 18.383], [3.998, 3.712, 17.877], [5.866, 8.986, 14.412], [9.399, 0.782, 18.007], [6.05, 9.686, 12.502], [1.657, 9.248, 19.35], [1.624, 6.83, 16.389], [9.464, 4.3, 18.124], [9.196, 6.337, 16.168], [4.771, 5.661, 14.326], [2.555, 2.01, 12.956], [0.798, 0.223, 14.796], [9.346, 2.434, 20.033], [0.326, 5.729, 12.189], [9.909, 1.48, 15.374], [3.049, 8.16, 15.851]]}, "structure_after_r2SCAN": {"cell_angstrom": [10.5, 10.5, 29.0], "elements": "O O O O O Si Si O Si Si Si O Si Si O O O Si O Si Si O O Si Si Si O O O O O Si O O O O O O O O Si O O O Si O O O O O O O O Si O O O Si Si O Si Si Si O Si O Si O O O O O Hf O O O Hf O Hf O O O O O O O Hf O O O Hf Hf O O O O Hf O O O O O O Hf Hf O Hf O Hf O O Hf O O Hf Hf O O Hf O Hf O Hf O Hf O Hf O O Hf O Hf O O Hf O O O O O O O Hf Hf Zr Al O O O O O Zr O Zr O O O O O O Al Zr Zr O O O Zr", "tags": "10101100000011110010110100110001001100111010000101011100101101001011011021122222121211221221222121211111111222211122211221121112221212122121121111111111111111111111111", "positions_angstrom": [[9.741, 7.802, 10.844], [6.463, 9.793, 5.261], [8.338, 6.147, 12.256], [7.145, 3.904, 5.642], [7.22, 3.836, 11.441], [9.407, 0.819, 9.054], [5.062, 9.721, 6.099], [4.737, 3.018, 6.185], [2.286, 0.317, 6.178], [1.471, 7.931, 7.448], [6.609, 5.971, 8.534], [3.157, 4.156, 7.915], [1.928, 5.46, 11.913], [9.75, 6.965, 12.244], [1.21, 8.117, 9.028], [1.828, 9.864, 16.265], [5.326, 6.929, 8.159], [5.747, 4.28, 6.376], [4.628, 7.603, 14.38], [3.699, 2.698, 7.375], [0.401, 8.768, 10.263], [4.731, 3.004, 11.276], [3.79, 0.089, 5.542], [5.82, 3.806, 12.23], [8.681, 3.822, 6.21], [6.807, 9.943, 8.528], [10.184, 10.153, 9.844], [4.041, 8.673, 11.546], [4.597, 8.189, 5.989], [6.177, 4.528, 7.927], [0.676, 4.201, 8.554], [4.094, 2.043, 10.124], [8.748, 3.639, 7.83], [8.982, 10.395, 5.322], [2.232, 4.042, 12.596], [6.839, 6.007, 10.102], [1.889, 9.407, 6.89], [8.011, 6.479, 7.813], [9.778, 2.235, 9.757], [7.774, 0.66, 9.058], [2.154, 4.109, 9.23], [4.516, 2.015, 8.594], [6.126, 2.971, 13.568], [9.978, 0.842, 7.538], [9.97, 1.032, 5.922], [5.452, 10.163, 7.638], [8.366, 7.775, 5.499], [2.544, 2.667, 10.053], [2.732, 6.909, 7.195], [2.71, 6.743, 12.512], [0.962, 0.732, 5.314], [2.465, 9.064, 13.845], [4.321, 1.118, 13.575], [2.68, 8.371, 12.373], [9.45, 2.54, 5.563], [2.49, 1.681, 7.052], [10.146, 7.991, 18.138], [7.912, 9.303, 5.84], [5.198, 9.719, 11.144], [6.15, 9.311, 9.876], [9.066, 6.73, 6.554], [7.92, 5.216, 11.011], [4.341, 6.862, 6.85], [4.889, 5.607, 5.945], [5.508, 1.774, 14.438], [9.337, 5.275, 5.872], [9.725, 3.709, 9.094], [4.287, 0.57, 10.746], [0.046, 7.358, 6.884], [2.303, 5.29, 10.312], [9.21, 4.807, 10.136], [7.828, 9.237, 7.474], [9.712, 9.73, 22.05], [8.977, 6.228, 19.911], [7.508, 8.188, 15.059], [0.324, 0.981, 21.77], [7.043, 7.98, 23.141], [5.892, 2.73, 23.58], [4.452, 2.728, 22.061], [3.084, 9.722, 23.523], [9.565, 9.842, 19.83], [0.639, 6.231, 23.586], [1.256, 0.878, 12.756], [5.892, 6.234, 23.58], [6.77, 4.824, 18.148], [4.589, 0.986, 18.13], [7.044, 4.481, 23.146], [3.082, 6.225, 23.534], [4.884, 2.402, 15.811], [0.325, 4.479, 21.774], [9.709, 2.731, 22.053], [2.984, 7.842, 19.454], [3.046, 0.979, 21.575], [5.572, 4.478, 21.764], [3.083, 2.721, 23.539], [4.207, 6.203, 19.978], [9.71, 6.231, 22.049], [1.42, 4.189, 17.031], [0.64, 2.728, 23.59], [6.199, 5.626, 15.336], [6.995, 2.569, 19.398], [7.499, 2.863, 16.489], [1.612, 1.227, 18.001], [5.857, 2.754, 17.712], [0.466, 6.147, 17.382], [3.554, 4.955, 14.881], [0.429, 9.903, 17.82], [5.573, 7.977, 21.755], [4.455, 6.227, 22.06], [3.049, 7.966, 21.574], [8.331, 2.734, 23.518], [8.452, 8.11, 19.39], [7.035, 0.53, 17.575], [2.192, 2.09, 14.848], [1.792, 7.976, 23.16], [1.79, 4.476, 23.166], [8.3, 4.48, 21.561], [1.791, 6.197, 19.011], [8.311, 1.181, 16.028], [8.299, 0.985, 21.561], [7.04, 0.981, 23.144], [7.094, 7.767, 17.893], [3.078, 1.001, 19.421], [8.331, 9.731, 23.511], [3.068, 3.553, 16.002], [1.673, 3.135, 19.639], [8.107, 0.859, 19.415], [3.047, 4.468, 21.582], [0.641, 9.728, 23.587], [4.456, 9.727, 22.052], [9.917, 7.908, 13.527], [1.792, 0.976, 23.162], [4.263, 9.678, 19.888], [0.328, 7.981, 21.766], [8.22, 4.342, 19.454], [5.892, 9.73, 23.574], [8.332, 6.234, 23.513], [4.192, 2.737, 19.984], [8.302, 7.978, 21.558], [6.995, 9.65, 19.646], [4.002, 8.132, 17.774], [5.57, 0.98, 21.759], [3.154, 4.507, 19.448], [5.524, 9.616, 18.111], [7.394, 6.13, 16.669], [9.261, 8.09, 15.114], [1.468, 8.918, 11.453], [9.789, 9.652, 15.806], [6.739, 0.713, 14.739], [5.268, 5.243, 12.613], [4.973, 9.6, 16.028], [0.341, 2.827, 18.256], [4.119, 3.956, 17.721], [6.005, 9.151, 14.337], [9.542, 1.061, 17.829], [6.155, 9.796, 12.427], [1.812, 9.506, 19.218], [1.791, 7.034, 16.266], [9.587, 4.547, 17.987], [9.354, 6.556, 16.059], [4.884, 5.85, 14.194], [2.682, 2.135, 12.856], [0.892, 0.377, 14.659], [9.485, 2.692, 19.892], [0.377, 5.811, 12.148], [10.0, 1.669, 15.12], [3.176, 8.392, 15.763]]}, "run_times": ["melt and quench of 2 cells with the learned potential PET-MAD, 64 runs (167 atoms): 2,811 to 7,148 s each on 4 vCPUs (AMD EPYC, Intel Xeon).", "r²SCAN relaxation, 128 runs (167 atoms): 130 to 963 s each on 16 vCPUs (AMD EPYC, Intel Xeon).", "HSE06 single point, 4 runs (167 atoms): 444 to 1,041 s each on 16 vCPUs (AMD EPYC, Intel Xeon)."]}